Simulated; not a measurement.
{"formula": "BaMg3Si2", "space_group": "C2/m", "property": "electric field gradients and quadrupole couplings", "method": {"name": "r²SCAN", "program": "dft", "known_error": "In our tests on 74 crystals, 83 quadrupole couplings of various elements lay typically 10% from the measured ones, and within 25% four times in five, though small ones can be far off."}, "notes": ["The gradients are for atoms at rest. Vzz is the tensor's principal value of largest size. A coupling is the size of eQVzz/h, for the isotope's tabulated quadrupole moment Q (Stone, IAEA, INDC(NDS)-0833, 2021). A site's number counts its element's sites in the structure's order."], "caution": "Some of these results are doubtful; see the notes after them.", "values": {"sites": {"Ba1": {"Vzz_1e21_V_per_m2": -2.85, "asymmetry": 0.32, "isotope": "137Ba", "quadrupole_coupling_size_MHz": 16.3, "highest_NQR_line_MHz": 8.27}, "Ba2": {"Vzz_1e21_V_per_m2": 4.01, "asymmetry": 0.8, "isotope": "137Ba", "quadrupole_coupling_size_MHz": 22.9, "highest_NQR_line_MHz": 12.6}, "Mg1": {"Vzz_1e21_V_per_m2": -0.98, "asymmetry": 0.42, "Vzz_axis": "towards a neighbouring Si", "isotope": "25Mg", "quadrupole_coupling_size_MHz": 4.73, "highest_NQR_line_MHz": 1.37}, "Mg2": {"Vzz_1e21_V_per_m2": 1.68, "asymmetry": 0.38, "Vzz_axis": "at 89° to its shortest bond (to Si)", "isotope": "25Mg", "quadrupole_coupling_size_MHz": 8.08, "highest_NQR_line_MHz": 2.36}, "Mg3": {"Vzz_1e21_V_per_m2": -0.61, "asymmetry": 0.16, "Vzz_axis": "towards a neighbouring Si", "isotope": "25Mg", "quadrupole_coupling_size_MHz": 2.94, "highest_NQR_line_MHz": 0.877}, "Mg4": {"Vzz_1e21_V_per_m2": -0.54, "asymmetry": 0.62, "Vzz_axis": "at 21° to its shortest bond (to Si)", "isotope": "25Mg", "quadrupole_coupling_size_MHz": 2.6, "highest_NQR_line_MHz": 0.732}, "Mg5": {"Vzz_1e21_V_per_m2": -0.6, "asymmetry": 0.29, "Vzz_axis": "at 37° to its shortest bond (to Si)", "isotope": "25Mg", "quadrupole_coupling_size_MHz": 2.91, "highest_NQR_line_MHz": 0.858}, "Si1": {"Vzz_1e21_V_per_m2": 0.81, "asymmetry": 0.05}, "Si2": {"Vzz_1e21_V_per_m2": -1.64, "asymmetry": 0.9}, "Si3": {"Vzz_1e21_V_per_m2": 2.37, "asymmetry": 0.03}}}, "structure": {"cell": {"a": 18.147, "b": 4.445, "c": 11.063, "beta": 103.5}, "sites": [["Ba", "2a", 0, 0, 0], ["Ba", "4i", 0.1543, 0, 0.7051], ["Mg", "2d", 0, 0.5, 0.5], ["Mg", "4i", 0.0457, 0, 0.3458], ["Mg", "4i", 0.2144, 0, 0.3927], ["Mg", "4i", 0.322, 0, 0.025], ["Mg", "4i", 0.3734, 0, 0.7855], ["Si", "4i", 0.1969, 0, 0.1337], ["Si", "4i", 0.355, 0, 0.5367], ["Si", "4i", 0.4735, 0, 0.2211]], "relaxed_in": "r²SCAN", "starting_structure": "a calculated one from the Alexandria database"}, "ground_state": {"method": "r²SCAN", "program": "dft", "energy_above_hull_meV_per_atom": 50, "magnetic_order": "none"}, "notes_on_the_results": {"notes": ["At Ba1, Ba2, Si1, Si2 and Si3, a coarser mesh of k-points may change the gradient by up to a quarter, or by 0.04 × 10²¹ V/m² where it is small.", "Where the asymmetry is near 1, Vzz's sign and axis say little."]}, "run_times": {"this_property": ["r²SCAN single point with electric field gradients, 2 runs (18 atoms): 15 s (240 k-points) and 30 s (480 k-points) on 16 vCPUs (AMD EPYC)."]}}